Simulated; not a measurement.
{"molecule": "TaCl4(StBu)", "what": "The cross section and rate for the ionisation of (tert-butanethiolato)tetrachlorotantalum by electrons, with its polarisability, in the gas", "formula": "C4H9Cl4STa", "ligands": {"StBu": "tert-butanethiolato"}, "about": "Each species is calculated as one molecule in vacuum, in its lowest form found. Molecules are chosen to fill series, and some have never been made.", "series": ["The ions of TaCl4X, in the gas"], "method": {"structure": "The lowest form found of the neutral, a singlet, from starts that the learned potential OrbMol-v2 proposed. It was relaxed in ωB97X-D3(BJ), in PySCF.", "cross_section": "The binary-encounter-Bethe (BEB) model of Kim and Rudd (Phys. Rev. A 50, 3954), a formula with no fitted constant, on the binding and kinetic energies of Hartree–Fock orbitals from PySCF 2.15.1. Those are in def2-TZVP. The level with the largest share (96%) of the orbital that ωB97X-D3(BJ)'s ion lacks is moved to ωB97M-V's vertical ionisation energy, as is any that lies above that, and the others keep Hartree–Fock's energies, which are often too deep. The rates depend strongly on those levels, so they're rougher than the peak. It's the total over all the ions that a collision gives, but leaves out excitation followed by autoionisation. Orbitals of like energies are listed together. Atoms beyond Ne have that basis uncontracted, and SBKJC core potentials, after Huo and Kim (Chem. Phys. Lett. 319, 576). Ionisation from those cores is left out.", "on_G₀W₀'s_levels": "The same sum, on ωB97X-D3(BJ)'s orbitals in that basis, with their binding energies from PySCF's G₀W₀ (density-fitted, by analytic continuation), and with no level moved. Each estimates a band of the photoelectron spectrum, without spin–orbit coupling, though beyond about 20 eV a real band often breaks up into satellites. Levels that DFT puts deeper than 40 eV only keep DFT's energies, and are marked so. A level's make-up is Löwdin's, in the free atoms' orbitals.", "dipole_and_polarisability": "ωB97M-V without its VV10 term, in PySCF, with all electrons in x2c-TZVPPall and diffuse functions. The polarisability is the electronic part alone, from the dipole in small static fields."}, "checks_against_measurements": ["On 1 measured peak cross section of a transition metal's compound, BEB on Hartree–Fock's levels is off by 0.30 Å² (2.0%), but that is too few to judge. BEB on G₀W₀'s levels is off by 9.7%.", "The rates, and the cross sections away from the peak, aren't checked.", "On 23 measured first photoelectron bands of transition metals' compounds (mostly closed shells), G₀W₀ is off by a mean of 0.25 eV (2.6%) and at most 0.7 eV, which passes the limit of 5% that was set beforehand. Their deeper levels aren't checked.", "On 16 measured polarisabilities (of hydrides, halides, three metallocenes and OsO4), ωB97M-V is off by a mean of 0.31 Å³ (3.6%), which passes the limit of 6% that was set beforehand, as do its trends. It had no case like this one, so this counts as unchecked."], "vertical_ionisation_energy_eV": {"ωB97M-V": 9.67, "PBE0-D3(BJ)": 9.48, "r²SCAN-D4": 9.37, "B2GP-PLYP-D3(BJ)": 9.64}, "Hartree–Fock_orbitals_[binding_eV,kinetic_eV,electrons]": [[10.7, 22.1, 2, "moved to the ionisation energy"], [11.3, 25.6, 2], [12.0, 26.6, 4], [12.3, 25.9, 2], [12.6, 24.4, 2], [13.3, 26.4, 2], [13.5, 23.1, 2], [13.7, 31.0, 4], [14.0, 24.7, 4], [14.5, 23.4, 2], [14.7, 26.5, 4], [15.0, 23.2, 2], [15.5, 26.0, 6], [16.0, 23.8, 2], [17.1, 25.9, 4], [17.6, 23.4, 2], [20.6, 33.4, 2], [25.8, 21.0, 2], [26.1, 33.7, 4], [29.5, 16.1, 6], [30.3, 15.1, 2], [31.0, 30.8, 2], [53.3, 46.6, 6], [92.4, 36.2, 2], [306.3, 435.9, 8]], "BEB_cross_section_Å²": {"10 eV": 0.0568, "12 eV": 0.5, "15 eV": 2.94, "20 eV": 9.83, "30 eV": 19.4, "50 eV": 27.3, "70 eV": 28.9, "100 eV": 28.0, "200 eV": 22.0, "500 eV": 12.7, "1000 eV": 7.68}, "its_peak": {"eV": 73, "Å²": 28.9}, "BEB_rate_coefficient_for_Maxwellian_electrons_m³_per_s": {"kT = 2 eV": {"value": 4.7e-16, "with_the_methods'_highest_and_lowest_ionisation_energies": [4.7e-16, 5.1e-16]}, "kT = 3 eV": {"value": 4.5e-15, "with_the_methods'_highest_and_lowest_ionisation_energies": [4.5e-15, 4.7e-15]}, "kT = 5 eV": {"value": 3.4e-14, "with_the_methods'_highest_and_lowest_ionisation_energies": [3.4e-14, 3.4e-14]}, "kT = 10 eV": {"value": 1.9e-13, "with_the_methods'_highest_and_lowest_ionisation_energies": [1.9e-13, 1.9e-13]}}, "on_G₀W₀'s_levels": {"G₀W₀_levels_[binding_eV,kinetic_eV,electrons,make-up]": [[9.9, 23.0, 2, "69% S 3p"], [10.4, 26.5, 2, "55% S 3p, 21% Cl 3p"], [11.1, 26.9, 4, "84% Cl 3p"], [11.3, 26.2, 2, "94% Cl 3p"], [11.6, 24.7, 2, "97% Cl 3p"], [12.3, 25.6, 4, "65% Cl 3p"], [12.6, 31.7, 4, "57% C 2p, 21% H 1s"], [12.8, 24.7, 4, "64% Cl 3p"], [13.2, 23.7, 2, "68% Cl 3p"], [13.5, 26.6, 2, "72% Cl 3p"], [13.6, 23.0, 2, "61% Cl 3p, 21% Ta 5d"], [13.6, 28.6, 2, "52% C 2p, 37% H 1s"], [14.0, 26.9, 2, "58% Cl 3p"], [14.3, 25.7, 4, "46% C 2p, 27% H 1s"], [14.4, 24.1, 2, "73% Cl 3p"], [15.7, 26.3, 4, "66% C 2p, 24% H 1s"], [16.1, 23.9, 2, "52% C 2p, 20% H 1s"], [18.4, 34.1, 2, "29% C 2p, 25% C 2s"], [22.1, 20.7, 2, "50% S 3s"], [22.8, 35.0, 4, "46% C 2s, 31% H 1s"], [24.6, 16.1, 6, "92% Cl 3s"], [25.3, 15.4, 2, "78% Cl 3s"], [26.4, 30.6, 2, "56% C 2s"], [47.9, 46.5, 6, "98% Ta 5p", "DFT's"], [82.5, 36.6, 2, "98% Ta 5s", "DFT's"], [280.3, 435.5, 8, "99% C 1s", "DFT's"]], "BEB_cross_section_Å²": {"10 eV": 0.0113, "12 eV": 0.886, "15 eV": 4.93, "20 eV": 13.2, "30 eV": 24.1, "50 eV": 32.4, "70 eV": 33.7, "100 eV": 32.2, "200 eV": 24.9, "500 eV": 14.3, "1000 eV": 8.56}, "its_peak": {"eV": 68, "Å²": 33.7}, "BEB_rate_coefficient_for_Maxwellian_electrons_m³_per_s": {"kT = 2 eV": 7.1e-16, "kT = 3 eV": 6.5e-15, "kT = 5 eV": 4.5e-14, "kT = 10 eV": 2.4e-13}, "agreement": "Its first level, at 9.93 eV, is 3% above ωB97M-V's vertical ionisation energy. Its peak is 16% above that on Hartree–Fock's levels, and its rate at kT = 3 eV is 45% above theirs."}, "in_ωB97M-V": {"dipole_moment_D": 3.51, "mean_polarisability_Å³": 26.4}, "atoms_in_ωB97X-D3(BJ)_Å": "Ta 0.000 0.000 0.000; Cl -1.691 -1.421 0.602; Cl 1.309 1.222 1.423; Cl 1.501 -1.756 0.097; Cl -1.528 1.738 -0.063; C -1.656 1.249 -3.503; C -0.144 1.410 -3.355; C 0.545 1.112 -4.695; C 0.259 2.800 -2.864; S 0.553 0.094 -2.244; H -2.021 1.973 -4.250; H -2.185 1.436 -2.561; H -1.909 0.237 -3.853; H 1.639 1.192 -4.608; H 0.202 1.843 -5.444; H 0.297 0.103 -5.056; H 1.351 2.875 -2.756; H -0.206 3.049 -1.902; H -0.066 3.549 -3.605", "run_times": ["ωB97X-D3(BJ) relaxations of a neutral species, with its vibrations, and its single points in four functionals and with spin–orbit coupling, and its ions at that structure, its Hartree–Fock orbitals and its dipole in small fields, in PySCF (19 atoms): 1,893 s on 16 vCPUs (AMD EPYC).", "ωB97X-D3(BJ) single points of a neutral and its cation, with the neutral's Hartree–Fock orbitals and G0W0 levels, in PySCF (19 atoms): 380 s on 16 vCPUs (AMD EPYC)."]}